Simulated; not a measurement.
{"formula": "Ba8RhAu2In", "space_group": "P2/m", "property": "plasma frequency and Fermi velocity", "method": {"name": "r²SCAN", "program": "The DFT code and BoltzTraP2 26.3.1", "known_error": "In our tests on 28 metals, its plasma frequencies missed the measured ones by 13% in the median and were mostly too high, most of all in the magnets Fe and FeSn, at 1.7 and 2.6 times the measured."}, "notes": ["BoltzTraP2 interpolated the bands from 730 irreducible k-points. The sums over the Fermi surface are at 300 K, without spin–orbit coupling. The plasma frequency is Drude's, unscreened. All electrons are taken to have one mean free path λ, which isn't calculated. Correlations that make electrons heavier are left out."], "values": {"plasma_frequency_eV": 1.84, "rms_fermi_velocity_1e5_m_per_s": 2.75, "resistivity_times_mean_free_path_1e-16_ohm_m2": 42.9, "lowest_plasma_frequency_eV": 1.6, "highest_plasma_frequency_eV": 2.06, "resistivity_times_mean_free_path_along_best_axis_1e-16_ohm_m2": 36.2, "resistivity_times_mean_free_path_along_worst_axis_1e-16_ohm_m2": 52.5}, "structure": {"cell": {"a": 7.703, "b": 9.977, "c": 7.727, "beta": 91.72}, "sites": [["Ba", "2m", 0.2822, 0, 0.7087], ["Ba", "2n", 0.3046, 0.5, 0.6848], ["Ba", "4o", 0.1986, 0.2197, 0.1903], ["Rh", "1a", 0, 0, 0], ["Au", "2l", 0.5, 0.2439, 0.5], ["In", "1b", 0, 0.5, 0]], "relaxed_in": "r²SCAN", "starting_structure": "a calculated one from the Alexandria database"}, "ground_state": {"method": "r²SCAN", "program": "dft", "energy_above_hull_meV_per_atom": 59, "magnetic_order": "none"}, "notes_on_the_results": {"notes": ["The plasma frequency is 2.06 eV at 2° from [10−1], 1.84 along b and 1.60 at 2° from [101], with a root mean square of 1.84. On their own k-mesh, these sums have 0.85 states per eV and atom at the Fermi level.", "The resistivity times λ is 36.2 × 10⁻¹⁶ Ω m² at 2° from [10−1], 43.0 along b and 52.5 at 2° from [101], with a harmonic mean of 42.9."]}, "run_times": {"this_property": ["r²SCAN single point with band energies, 7 runs (12 atoms, 90 k-points): from 17 s (bands at 48 k-points) to 62 s (bands at 730 k-points) on 16 vCPUs, summing to 4.7 min.", "BoltzTraP2, band interpolation and Boltzmann transport, 4 runs (12 atoms): from 3 s (6 bands, 48 irreducible k-points) to 4 s (7 bands, 730 irreducible k-points) on 4 vCPUs (AMD EPYC), summing to 13 s.", "Together these used 77 vCPU-minutes."]}}